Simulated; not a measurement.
{"formula": "Ti2VIr2CuAl2", "space_group": "P-4m2", "property": "plasma frequency and Fermi velocity", "method": {"name": "r²SCAN", "program": "The DFT code and BoltzTraP2 26.3.1", "known_error": "In our tests on 28 metals, its plasma frequencies missed the measured ones by 13% in the median and were mostly too high, most of all in the magnets Fe and FeSn, at 1.7 and 2.6 times the measured."}, "notes": ["BoltzTraP2 interpolated the bands from 180 irreducible k-points. The sums over the Fermi surface are at 300 K, without spin–orbit coupling. The plasma frequency is Drude's, unscreened. All electrons are taken to have one mean free path λ, which isn't calculated. Correlations that make electrons heavier are left out.", "These are the figures of the magnetic order that is given, and can change much with that order.", "The remaining notes are on the crystal's structure and ground state.", "r²SCAN can give a metal moments that are too large, or that the real one lacks, and can choose the wrong order."], "values": {"plasma_frequency_eV": 2.43, "rms_fermi_velocity_1e5_m_per_s": 3.8, "resistivity_times_mean_free_path_1e-16_ohm_m2": 35.6, "lowest_plasma_frequency_eV": 2.42, "highest_plasma_frequency_eV": 2.44, "resistivity_times_mean_free_path_along_best_axis_1e-16_ohm_m2": 34.1, "resistivity_times_mean_free_path_along_worst_axis_1e-16_ohm_m2": 36.4, "spin_polarisation_of_current_percent": 83}, "structure": {"cell": {"a": 4.3, "c": 6.125}, "sites": [["Ti", "2g", 0, 0.5, 0.2494], ["V", "1a", 0, 0, 0], ["Ir", "1b", 0.5, 0.5, 0], ["Ir", "1d", 0, 0, 0.5], ["Cu", "1c", 0.5, 0.5, 0.5], ["Al", "2g", 0, 0.5, 0.7421]], "relaxed_in": "r²SCAN", "starting_structure": "a calculated one from the Open Quantum Materials Database"}, "ground_state": {"method": "r²SCAN", "program": "dft", "energy_above_hull_meV_per_atom": 0, "magnetic_order": "ferromagnetic"}, "notes_on_the_results": {"notes": ["The plasma frequency is 2.44 eV in the ab plane and 2.42 along c, with a root mean square of 2.43.", "The resistivity times λ is 36.4 × 10⁻¹⁶ Ω m² in the ab plane and 34.1 along c, with a harmonic mean of 35.6.", "The mean plasma frequency is 2.33 eV for the majority spin and 0.71 eV for the minority spin, which add in squares. In these sums the two spins have 0.15 and 0.08 states per eV and atom, with root-mean-square velocities of 4.47 and 1.91 × 10⁵ m/s. With one relaxation time, the current's spin polarisation is 83%, in favour of the majority spin."]}, "run_times": {"this_property": ["r²SCAN single point with band energies, 3 runs (8 atoms, 784 k-points, spin-polarised): from 19 s (bands at 75 k-points) to 27 s (bands at 320 k-points) on 16 vCPUs (AMD EPYC), summing to 65 s.", "BoltzTraP2, band interpolation and Boltzmann transport, 2 runs (8 atoms, 6 bands): 3 s (75 irreducible k-points) and 4 s (180 irreducible k-points) on 4 vCPUs (AMD EPYC).", "Together these used 18 vCPU-minutes."]}}